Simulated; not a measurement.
{"formula": "RbNaVTe3", "space_group": "Cmcm", "property": "orbital make-up of the electronic states", "method": {"name": "r²SCAN+rVV10, with Löwdin's projections of the states", "program": "our DFT code", "known_error": "In our tests on 61 crystals, our DFT code and VASP agreed within 0.05 eV on a centre and 1 point on a share nine times in ten, but another choice of orbitals often changes a share by 10 to 60% of itself, and typically moves a centre by 0.1 eV, or by 0.3 for an early metal's d and 0.7 for a metal's p."}, "notes": ["Our DFT code projects the states on free atoms' orbitals, made orthogonal by Löwdin's method, and our own script averages over energy, so counts and shares are approximate.", "A shell's centre is the mean energy of the middle 80% of its filled states, over all its element's atoms, and its marks are the means around their 10% and 90% points. Its count includes its share of the bonds, so a formally empty shell has one too.", "Energies are from the valence-band top, and states are counted down to −17 eV. A shell may have gaps between its marks, so its centre is a mean and needn't be a level. Weight in a distant band can pull a mark far out, and the centre too.", "The shares of the highest filled and the lowest empty state are means over any states that are degenerate with them. Those within 0.3 eV can differ, since a flatter band nearby can outweigh that state.", "The rest of the states lies in shells that aren't named, such as most elements' outer s, or in no orbital, as between the atoms. Most metals' empty p shells aren't projected on, so their neighbours' counts and shares take in part of that weight.", "These states are calculated without spin–orbit coupling, which would split Rb 4p and Te 5p.", "The remaining notes are on the crystal's structure and ground state.", "Without a U, the gap in r²SCAN+rVV10 of a compound with moments on an open d shell can be several times too narrow.", "r²SCAN+rVV10 can choose the wrong magnetic order, or give one to a crystal that really has none."], "caution": "The crystal's structure or ground state is in some doubt; see the notes after the results.", "values": {"filled_shells": {"Rb 4p": {"electrons_per_atom": 6.0, "centre_eV": -11.49, "lower_mark_eV": -11.6, "upper_mark_eV": -11.3}, "V 3d": {"electrons_per_atom": 3.8, "centre_eV": -1.64, "lower_mark_eV": -3.6, "upper_mark_eV": -0.5}, "Te 5s": {"electrons_per_atom": 1.8, "centre_eV": -10.49, "lower_mark_eV": -11.3, "upper_mark_eV": -9.5}, "Te 5p": {"electrons_per_atom": 4.8, "centre_eV": -1.99, "lower_mark_eV": -3.5, "upper_mark_eV": -0.6}}, "shares_within_0.3_eV_of_the_valence_band_top_percent": {"Te 5p": 88, "V 3d": 10, "the rest": 2}, "shares_within_0.3_eV_of_the_conduction_band_bottom_percent": {"V 3d": 60, "Te 5p": 31, "Te 5s": 1, "the rest": 7}, "shares_of_the_highest_filled_state_percent": {"Te 5p": 91, "V 3d": 8, "the rest": 1}, "shares_of_the_lowest_empty_state_percent": {"V 3d": 65, "Te 5p": 23, "Te 5s": 2, "the rest": 10}}, "structure": {"cell": {"a": 8.028, "b": 14.501, "c": 7.496}, "sites": [["Rb", "4c", 0, 0.2178, 0.25], ["Na", "4c", 0, 0.5618, 0.25], ["V", "4c", 0, 0.9402, 0.25], ["Te", "4c", 0, 0.7686, 0.25], ["Te", "8e", 0.216, 0, 0]], "relaxed_in": "r²SCAN+rVV10", "starting_structure": "a calculated one from the Alexandria database"}, "ground_state": {"method": "r²SCAN+rVV10", "program": "our DFT code", "energy_above_hull_meV_per_atom": 101, "magnetic_order": "antiferromagnetic"}, "notes_on_the_results": {"notes": ["The highest energy at which Rb 4p holds most of the states is −11.25 eV, with no empty range between that and the next filled states.", "The remaining notes are on the crystal's structure and ground state.", "The ground state's band edges weren't searched for again with spin–orbit coupling, so its gap with that may be too wide."]}, "run_times": {"this_property": ["Our DFT code, r²SCAN+rVV10 single point with density of states (24 atoms, 48 k-points, 224-point k-mesh for the density of states, spin-polarised): 6.0 min on 16 vCPUs (Intel Xeon)."]}}